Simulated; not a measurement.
{"formula": "Rb8Rh3O8", "space_group": "C2/m", "property": "orbital make-up of the electronic states", "method": {"name": "r²SCAN+rVV10, with Löwdin's projections of the states", "program": "our DFT code", "known_error": "In our tests on 61 crystals, our DFT code and VASP agreed within 0.05 eV on a centre and 1 point on a share nine times in ten, but another choice of orbitals often changes a share by 10 to 60% of itself, and typically moves a centre by 0.1 eV, or by 0.3 for an early metal's d and 0.7 for a metal's p."}, "notes": ["Our DFT code projects the states on free atoms' orbitals, made orthogonal by Löwdin's method, and our own script averages over energy, so counts and shares are approximate.", "A shell's centre is the mean energy of the middle 80% of its filled states, over all its element's atoms, and its marks are the means around their 10% and 90% points. Its count includes its share of the bonds, so a formally empty shell has one too.", "What a shell has below the lowest energy that is counted, as in the 2s bands of N, O and F, is left out, so its count can be short.", "Energies are from the Fermi level, and states are counted down to −12 eV, or −17 for Rb 4p. A shell may have gaps between its marks, so its centre is a mean and needn't be a level. Weight in a distant band can pull a mark far out, and the centre too.", "Densities of states are of both spins, and are converged to about 5%, except beside narrow peaks and in dips. Those at the Fermi level are averaged over about 0.1 eV, so beside a steep edge they take in its tail.", "The empty d shell of Rb isn't projected on, though those of Ca, Sr and Ba are. So the other atoms' figures take in part of that weight, and can read up to about a fifth higher than they would beside one of those three.", "The rest of the states lies in shells that aren't named, such as most elements' outer s, or in no orbital, as between the atoms. Most metals' empty p shells aren't projected on, so their neighbours' counts and shares take in part of that weight.", "These states are calculated without spin–orbit coupling, which would split Rb 4p.", "The remaining notes are on the crystal's structure and ground state.", "Without a U, r²SCAN+rVV10 can turn an insulating oxide or halide with moments into a metal.", "r²SCAN+rVV10 can give a metal moments that are too large, or that the real one lacks, and can choose the wrong order."], "caution": "The crystal's structure or ground state is in some doubt; see the notes after the results.", "values": {"filled_shells": {"Rb 4p": {"electrons_per_atom": 6.0, "centre_eV": -11.27, "lower_mark_eV": -11.7, "upper_mark_eV": -11.0}, "Rh 4d": {"electrons_per_atom": 7.4, "centre_eV": -2.84, "lower_mark_eV": -6.0, "upper_mark_eV": -0.3}, "O 2p": {"electrons_per_atom": 5.0, "centre_eV": -3.62, "lower_mark_eV": -5.7, "upper_mark_eV": -1.2}}, "states_at_the_fermi_level_per_eV_per_atom": 0.6, "mean_states_per_eV_per_atom_in_ranges_from_the_fermi_level": {"−1.5 to 0 eV": 0.53, "−0.3 to 0 eV": 0.81, "0 to 0.3 eV": 0.18, "0 to 1.5 eV": 0.31}, "shares_at_the_fermi_level_percent": {"Rh 4d": 51, "O 2p": 46, "the rest": 3}, "states_at_the_fermi_level_per_eV_per_atom_of_its_element": {"Rh 4d": 1.94, "O 2p": 0.65}}, "structure": {"cell": {"a": 19.974, "b": 5.693, "c": 8.001, "beta": 106}, "sites": [["Rb", "4i", 0.1028, 0, 0.4659], ["Rb", "4i", 0.1647, 0, 0.9534], ["Rb", "4i", 0.3046, 0, 0.7213], ["Rb", "4i", 0.4794, 0, 0.2503], ["Rh", "2a", 0, 0, 0], ["Rh", "4i", 0.3114, 0, 0.2987], ["O", "4i", 0.0222, 0, 0.7912], ["O", "4i", 0.2259, 0, 0.3345], ["O", "4i", 0.3236, 0, 0.0828], ["O", "4i", 0.3898, 0, 0.4833]], "relaxed_in": "r²SCAN+rVV10", "starting_structure": "a calculated one from the Alexandria database"}, "ground_state": {"method": "r²SCAN+rVV10", "program": "our DFT code", "energy_above_hull_meV_per_atom": 59, "magnetic_order": "ferromagnetic", "kind_of_order_is_decided_in_this_method": false}, "notes_on_the_results": {"notes": ["Within 1.5 eV of the Fermi level the density of states, per eV and atom and averaged over about 0.1 eV, is highest (1.56) at +1.40 eV. Unaveraged, it is under 0.002, as in a gap or a very light band, from about +0.13 to +1.18 eV.", "The remaining notes are on the crystal's structure and ground state.", "The magnetic order is undecided, since the lowest states are too close to rank with confidence.", "The ground state leaves out spin–orbit coupling, which is strong on Rh, and can change or remove the moments, and with them the order and any gap."]}, "run_times": {"this_property": ["Our DFT code, r²SCAN+rVV10 single point with density of states (19 atoms, 245 k-points, 1,296-point k-mesh for the density of states, spin-polarised): 11 min on 16 vCPUs (Intel Xeon)."]}}